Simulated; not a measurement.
{"material": "amorphous SiO₂/largely crystalline HfO₂ with an oxide layer of 50% La and 50% Na, at 10.9×10¹⁴ cations/cm²", "family": "thinner and thicker dipole layers between amorphous silica and largely crystalline hafnia", "design": {"dopant": "Na", "codopant": "La", "share": 50, "cations": 12}, "added_cations_1e14_per_cm2": {"La": 5.44, "Na": 5.44}, "method": "Learned potentials made this structure. NEP89 quenched the two films, and PET-MAD relaxed them, and then, with every mass set to 25 u, melted the middle of the stack at 5000 K, held it at 3200 K for 4.5 ps, cooled it to 1400 K in 9 ps and then to 100 K, and relaxed it. r²SCAN at 500 eV (PAW, Γ point, dipole correction) then relaxed it for up to 12 steps, towards 0.12 eV/Å. Atoms tagged 0 stayed where the potentials put them, and those tagged 2 moved as one body. The undoped stacks' and crystalline oxides' values were calculated beforehand in the DFT code, with the same PAW files. A threshold shift is the vacuum step of a blank, which is the same stack with a layer of HfO₂, less this stack's. The blank's layer has as many cations as this one. What HSE06 adds to the blank is taken from a blank with eight. No cell was tested for whether bonds still join the silica to the hafnia.", "check_against_measurements": "At this dose the method failed its check. With La, Al and Y, mean shifts from the blank were 0.37 V off, where predicting no shift gives 0.29, though the three came out in the measured order. From the stack with no layer, which wasn't the check's zero, they were 0.20 V off. The measured values were interpolated or scaled from other doses, and the other elements and quantities are unchecked at this one. Measured with La alone, in other stacks: −55 mV for each 10¹⁴/cm² (Suarez-Segovia et al., IEEE Electron Device Letters), and −0.35 V from a cap of unknown dose (Sato et al., VLSI Symposium 2008). No measured shift was compared for Na.", "limits": "There is no silicon channel, gate metal or fixed charge, and the layer was put at the interface by hand. The potentials have no explicit long-range electrostatics. PET-MAD's energies favour large dipoles more than r²SCAN's do, so it probably exaggerates differences between layers. The slab's free faces can set its gap. The melt's height is fixed by an assumed volume for each oxide, which the added thickness mostly repeats.", "note": "This is one small glass. Its step scatters from glass to glass by 0.6 to 1.2 V, depending on the layer, so only the mean of many is a prediction. A state's shares are as the DFT code divides it among the atoms, and another division would give other shares.", "zero_of_the_shifts": "The blank only adds HfO₂ to HfO₂, which should shift nothing, yet its vacuum step lies 0.41 ± 0.05 V from that of the stack with no layer, for an unknown cause. So the zero of these shifts is unsure by about that much, and those from the blank were mostly more negative than the measured ones.", "threshold_shift_of_all_cells_V": {"mean": -1.613, "standard_error": 0.081, "cells": 126, "mean_from_the_stack_with_no_layer": -1.198}, "r2SCAN": {"vacuum_step_hafnia_less_silica_eV": 0.596, "slab_gap_eV": 3.247, "highest_filled_state_shares": {"Si": 0.0, "O": 0.92, "Hf": 0.03, "La": 0.04, "Na": 0.0}, "lowest_empty_state_shares": {"Si": 0.26, "O": 0.66, "Hf": 0.0, "La": 0.01, "Na": 0.06}, "threshold_shift_V": -2.254, "largest_force_left_eV_per_angstrom": 0.189, "dopants": {"La": {"effective_coordination_number": 5.19, "oxygen_bond_angstrom": 2.401, "share_of_its_oxygens_on_Si": 0.32, "share_of_its_oxygens_on_Hf": 0.6}, "Na": {"effective_coordination_number": 4.61, "oxygen_bond_angstrom": 2.374, "share_of_its_oxygens_on_Si": 0.62, "share_of_its_oxygens_on_Hf": 0.41}}, "Si_O_Si_bridges": 43, "oxygens_on_one_Si": 10, "O_O_bonds": 0}, "structure_from_the_learned_potentials": {"cell_angstrom": [10.5, 10.5, 30.0], "elements": "Si O Si Si Si O O O O Si O O Si O O O O O Si O O Si O O Si Si O Si O Si O O O O Si O O Si O Si O O O Si Si O Si Si Si O Si O O O Si O O O O O O O O Si O O O O O Si O O Hf O Hf O O O O O O Hf O O O Hf Hf O Hf O O Hf Hf Hf O O Hf O Hf O O Hf Hf Hf O Hf O O O Hf O O Hf Hf Hf O O O O O O Hf O O Hf O O O O O O O O O O Hf O O Hf Hf O O O O O O O O O La Na O O La O La O La Na Na Na La O O Na La Na O", "tags": "000010011100010000011100110110011101101110000110110000111001101111001000221212122212212122222111211121122122221122122121122111222221111112111111111111111111111111111111", "positions_angstrom": [[8.664, 9.329, 6.387], [10.185, 8.838, 6.326], [7.684, 6.596, 6.24], [7.259, 2.282, 8.666], [8.833, 5.659, 15.502], [2.057, 10.131, 6.308], [5.978, 1.662, 7.872], [3.659, 7.246, 9.749], [4.722, 6.8, 12.438], [1.79, 1.759, 9.125], [9.453, 3.037, 5.393], [3.985, 9.291, 7.783], [4.941, 5.082, 6.413], [0.516, 0.762, 8.799], [10.035, 4.465, 7.642], [1.264, 8.725, 8.372], [8.048, 9.364, 7.907], [1.68, 3.224, 8.439], [7.469, 8.053, 8.706], [3.338, 9.414, 14.611], [5.058, 8.881, 10.637], [8.639, 8.856, 11.228], [6.226, 5.941, 5.897], [8.746, 0.332, 5.776], [5.453, 4.581, 9.447], [4.906, 7.13, 10.92], [8.416, 2.32, 7.55], [8.841, 2.033, 11.457], [4.765, 3.617, 10.477], [5.539, 1.998, 6.326], [4.389, 0.881, 6.056], [8.457, 5.351, 11.5], [7.68, 9.789, 12.071], [7.931, 1.686, 10.042], [3.386, 0.126, 7.097], [1.876, 1.758, 10.764], [0.34, 5.186, 10.004], [2.026, 5.938, 6.26], [5.788, 3.738, 18.616], [1.81, 9.492, 14.233], [6.882, 3.844, 8.965], [6.88, 1.986, 5.404], [7.811, 8.13, 5.639], [4.512, 8.522, 9.084], [0.859, 4.606, 8.556], [10.002, 0.867, 11.774], [1.125, 0.601, 11.677], [1.22, 8.806, 6.75], [9.967, 4.893, 11.448], [5.893, 5.945, 10.324], [9.922, 4.499, 6.013], [8.8, 5.603, 5.618], [1.813, 5.718, 7.861], [5.887, 7.891, 8.566], [10.41, 7.165, 13.332], [9.921, 3.266, 11.33], [8.139, 3.495, 17.443], [4.932, 5.23, 8.017], [3.539, 5.602, 5.795], [9.587, 9.391, 9.984], [1.452, 9.745, 10.76], [0.9, 5.006, 5.497], [7.993, 4.804, 14.445], [0.526, 9.745, 9.414], [7.795, 7.839, 10.254], [7.961, 6.121, 16.807], [4.967, 3.49, 6.102], [1.839, 7.519, 6.007], [0.35, 5.758, 12.548], [8.409, 1.913, 5.979], [7.998, 6.759, 7.854], [3.024, 1.074, 8.341], [6.372, 5.168, 23.081], [7.484, 3.419, 22.791], [5.17, 10.188, 20.27], [10.205, 10.416, 22.593], [1.458, 6.836, 19.177], [7.815, 1.67, 24.605], [0.736, 9.762, 15.382], [5.006, 1.666, 24.557], [10.204, 3.412, 22.589], [3.708, 10.416, 24.18], [3.187, 8.212, 17.314], [2.236, 10.415, 22.788], [7.486, 10.421, 22.791], [2.596, 1.699, 18.257], [1.12, 1.666, 23.07], [9.045, 8.74, 20.427], [1.122, 8.666, 23.072], [2.564, 8.667, 24.602], [2.563, 1.668, 24.596], [8.96, 3.416, 24.178], [1.122, 5.165, 23.071], [10.206, 3.407, 20.498], [10.205, 4.866, 15.969], [6.265, 8.59, 20.984], [6.373, 8.67, 23.079], [3.11, 3.036, 19.663], [10.32, 7.137, 20.423], [0.724, 5.128, 20.944], [4.956, 10.419, 22.597], [5.174, 6.898, 20.466], [2.225, 4.979, 19.127], [8.959, 10.418, 24.18], [7.817, 5.167, 24.607], [10.03, 3.119, 16.874], [10.258, 1.667, 24.549], [5.006, 5.167, 24.555], [2.234, 6.916, 22.789], [6.37, 1.669, 23.08], [6.282, 10.096, 18.654], [0.588, 3.668, 18.673], [3.709, 6.915, 24.181], [3.706, 3.416, 24.18], [2.274, 8.765, 18.943], [10.203, 6.915, 22.589], [5.006, 8.666, 24.552], [1.074, 1.748, 16.934], [2.563, 5.166, 24.601], [8.598, 9.628, 16.427], [5.777, 1.649, 20.804], [8.962, 6.916, 24.18], [7.816, 8.672, 24.606], [9.306, 0.697, 18.796], [4.954, 3.544, 20.414], [3.79, 5.379, 20.344], [4.955, 6.916, 22.596], [10.258, 5.164, 24.546], [4.955, 3.416, 22.597], [2.235, 3.418, 22.784], [10.258, 8.661, 24.548], [9.614, 8.038, 12.225], [1.105, 8.782, 20.904], [2.906, 5.199, 17.37], [3.674, 0.09, 18.963], [10.29, 10.332, 20.301], [6.286, 5.118, 20.933], [7.484, 6.92, 22.796], [10.331, 10.455, 17.085], [7.52, 4.926, 18.776], [6.094, 6.602, 18.686], [8.359, 3.541, 20.058], [8.933, 6.222, 19.384], [3.855, 8.399, 20.186], [0.042, 8.661, 18.151], [1.305, 0.107, 18.827], [7.722, 2.225, 12.574], [1.677, 0.23, 13.113], [0.58, 1.664, 20.961], [8.186, 0.192, 14.428], [8.452, 5.281, 9.295], [6.197, 0.915, 15.121], [1.302, 8.008, 13.54], [5.976, 2.936, 16.158], [5.281, 4.608, 14.837], [6.432, 4.693, 12.807], [9.569, 6.959, 14.686], [4.806, 6.36, 16.525], [5.128, 8.568, 13.672], [0.997, 6.91, 16.707], [6.019, 0.797, 11.46], [7.919, 8.37, 18.192], [4.017, 1.842, 16.929], [5.827, 8.179, 15.842], [1.911, 7.312, 11.252], [4.723, 10.015, 16.549], [7.382, 1.692, 19.03], [9.324, 1.612, 15.801]]}, "structure_after_r2SCAN": {"cell_angstrom": [10.5, 10.5, 30.0], "elements": "Si O Si Si Si O O O O Si O O Si O O O O O Si O O Si O O Si Si O Si O Si O O O O Si O O Si O Si O O O Si Si O Si Si Si O Si O O O Si O O O O O O O O Si O O O O O Si O O Hf O Hf O O O O O O Hf O O O Hf Hf O Hf O O Hf Hf Hf O O Hf O Hf O O Hf Hf Hf O Hf O O O Hf O O Hf Hf Hf O O O O O O Hf O O Hf O O O O O O O O O O Hf O O Hf Hf O O O O O O O O O La Na O O La O La O La Na Na Na La O O Na La Na O", "tags": "000010011100010000011100110110011101101110000110110000111001101111001000221212122212212122222111211121122122221122122121122111222221111112111111111111111111111111111111", "positions_angstrom": [[8.664, 9.329, 6.387], [10.185, 8.838, 6.326], [7.684, 6.596, 6.24], [7.259, 2.282, 8.666], [9.229, 5.591, 15.28], [2.057, 10.131, 6.308], [5.978, 1.662, 7.872], [3.669, 7.223, 9.712], [4.824, 6.791, 12.434], [1.8, 1.767, 9.136], [9.453, 3.037, 5.393], [3.985, 9.291, 7.783], [4.941, 5.082, 6.413], [0.525, 0.772, 8.786], [10.035, 4.465, 7.642], [1.264, 8.725, 8.372], [8.048, 9.364, 7.907], [1.68, 3.224, 8.439], [7.469, 8.053, 8.706], [3.737, 9.505, 14.057], [5.046, 8.856, 10.633], [8.66, 8.848, 11.225], [6.226, 5.941, 5.897], [8.746, 0.332, 5.776], [5.433, 4.558, 9.43], [4.899, 7.1, 10.911], [8.416, 2.32, 7.55], [8.867, 2.077, 11.407], [4.677, 3.569, 10.368], [5.539, 1.998, 6.326], [4.389, 0.881, 6.056], [8.549, 5.463, 11.342], [7.663, 9.764, 12.045], [7.989, 1.679, 9.993], [3.386, 0.126, 7.097], [1.885, 1.776, 10.767], [0.394, 5.229, 9.968], [2.026, 5.938, 6.26], [6.287, 3.776, 18.33], [2.167, 9.436, 14.008], [6.878, 3.839, 8.962], [6.88, 1.986, 5.404], [7.811, 8.13, 5.639], [4.512, 8.522, 9.084], [0.859, 4.606, 8.556], [10.0, 0.895, 11.727], [1.123, 0.624, 11.684], [1.22, 8.806, 6.75], [10.021, 4.928, 11.404], [5.878, 5.915, 10.293], [9.922, 4.499, 6.013], [8.8, 5.603, 5.618], [1.813, 5.718, 7.861], [5.887, 7.891, 8.566], [10.634, 7.215, 13.225], [9.958, 3.305, 11.264], [8.556, 3.416, 17.129], [4.932, 5.23, 8.017], [3.539, 5.602, 5.795], [9.614, 9.365, 9.976], [1.473, 9.78, 10.751], [0.9, 5.006, 5.497], [8.402, 4.908, 14.105], [0.541, 9.765, 9.42], [7.806, 7.842, 10.248], [8.302, 6.003, 16.554], [4.967, 3.49, 6.102], [1.839, 7.519, 6.007], [0.468, 5.799, 12.429], [8.409, 1.913, 5.979], [7.998, 6.759, 7.854], [3.024, 1.074, 8.341], [6.976, 5.202, 22.71], [8.088, 3.452, 22.419], [5.666, 10.269, 19.934], [10.809, 10.45, 22.222], [2.027, 6.857, 18.757], [8.418, 1.703, 24.233], [1.45, 9.416, 15.433], [5.609, 1.7, 24.185], [10.808, 3.445, 22.218], [4.312, 10.449, 23.808], [3.752, 8.268, 17.013], [2.84, 10.449, 22.416], [8.089, 10.454, 22.42], [2.917, 1.763, 18.034], [1.724, 1.699, 22.699], [9.567, 8.77, 20.333], [1.726, 8.699, 22.701], [3.167, 8.7, 24.231], [3.167, 1.702, 24.224], [9.564, 3.45, 23.806], [1.726, 5.198, 22.7], [10.833, 3.421, 20.135], [10.561, 4.708, 15.671], [6.823, 8.645, 20.564], [6.977, 8.704, 22.708], [3.625, 3.094, 19.381], [10.872, 7.184, 20.016], [1.302, 5.166, 20.535], [5.56, 10.452, 22.225], [5.683, 6.933, 20.14], [2.818, 5.014, 18.736], [9.563, 10.452, 23.808], [8.42, 5.201, 24.236], [10.413, 2.957, 16.577], [10.861, 1.7, 24.178], [5.61, 5.201, 24.184], [2.838, 6.949, 22.418], [6.973, 1.703, 22.709], [6.71, 10.232, 18.272], [1.227, 3.571, 18.263], [4.312, 6.949, 23.81], [4.31, 3.449, 23.808], [2.833, 8.793, 18.686], [10.807, 6.948, 22.218], [5.61, 8.699, 24.181], [1.511, 1.662, 16.546], [3.167, 5.199, 24.23], [9.182, 9.341, 16.273], [6.332, 1.7, 20.465], [9.566, 6.95, 23.809], [8.42, 8.706, 24.235], [9.81, 0.741, 18.511], [5.447, 3.576, 20.108], [4.312, 5.433, 20.019], [5.559, 6.95, 22.225], [10.862, 5.198, 24.174], [5.559, 3.45, 22.226], [2.839, 3.451, 22.413], [10.862, 8.695, 24.177], [9.645, 8.083, 12.265], [1.708, 8.806, 20.572], [3.619, 5.285, 17.038], [4.104, 0.191, 18.74], [10.819, 10.306, 19.985], [6.845, 5.155, 20.554], [8.088, 6.953, 22.425], [10.801, 10.39, 16.829], [8.023, 4.942, 18.471], [6.58, 6.678, 18.354], [8.999, 3.58, 19.679], [9.396, 6.283, 19.097], [4.393, 8.452, 19.895], [0.428, 8.662, 18.227], [1.784, 0.066, 18.426], [7.719, 2.374, 12.451], [1.622, 0.265, 13.141], [1.225, 1.667, 20.558], [8.253, -0.191, 14.498], [8.489, 5.231, 9.215], [6.446, 1.039, 14.902], [1.545, 8.045, 13.238], [6.272, 3.025, 16.015], [5.659, 4.756, 14.676], [6.638, 4.729, 12.676], [10.001, 6.975, 14.671], [5.411, 6.6, 16.179], [5.583, 8.742, 13.18], [1.526, 7.049, 16.368], [6.028, 0.966, 11.819], [8.336, 8.47, 18.21], [4.318, 1.931, 16.691], [6.41, 8.568, 15.308], [1.81, 7.168, 10.925], [4.955, 10.157, 16.176], [7.899, 1.751, 18.736], [9.708, 1.349, 15.594]]}, "run_times": ["melt and quench of 2 cells with the learned potential PET-MAD, 64 runs (168 atoms): 3,001 to 10,819 s each on 4 vCPUs (AMD EPYC, Intel Xeon).", "r²SCAN relaxation, 126 runs (168 atoms): 140 to 1,086 s each on 16 vCPUs (AMD EPYC, Intel Xeon).", "HSE06 single point, 4 runs (168 atoms): 629 to 934 s each on 16 vCPUs (AMD EPYC, Intel Xeon)."]}